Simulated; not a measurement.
{"formula": "BaPdWO6", "space_group": "P312", "property": "band gap", "method": {"name": "HSE06, without phonons or spin–orbit coupling, but for the values that name the coupling", "program": "dft", "known_error": "We have no test on such crystals, and in our tests on nine compounds of Pd, Pt or Ir without moments, none an oxide, fluoride or chloride, HSE06 missed the measured gap by 0.3 eV on average, either way."}, "notes": ["If this gap lies between the filled and the empty d levels of Pd, excitations within that shell can absorb light far below it.", "HSE06's band edges were sought on its k-mesh, at points where the ground state's bands lie at or near their edges, and where its own levels pointed to a narrower gap. So a place that symmetry doesn't fix is usually taken from those bands, and is only rough.", "The change that spin–orbit coupling makes to the gap is from HSE06 made self-consistent with it.", "Coordinates of k are in the reciprocal axes of the conventional cell."], "values": {"band_gap_eV": 3.07, "gap_type": "indirect", "valence_top_at": "K", "conduction_bottom_at": "near k = (0.67, −0.33, 0.4)", "least_direct_gap_eV": 3.12, "least_direct_gap_at": "near k = (0.67, −0.33, 0.04)", "band_gap_with_spin_orbit_eV": 3.0, "least_direct_gap_with_spin_orbit_eV": 3.04}, "structure": {"cell": {"a": 5.256, "c": 5.719}, "sites": [["Ba", "1a", 0, 0, 0], ["Pd", "1d", "1/3", "2/3", 0.5], ["W", "1f", "2/3", "1/3", 0.5], ["O", "6l", 0.3895, 0.0112, 0.6897]], "relaxed_in": "r²SCAN", "starting_structure": "a calculated one from the Alexandria database"}, "ground_state": {"method": "r²SCAN", "program": "dft", "energy_above_hull_meV_per_atom": 79, "band_gap_eV": 1.84, "band_gap_with_spin_orbit_eV": 1.77, "magnetic_order": "none"}, "run_times": {"this_property": ["HSE06 single point with band energies, 2 runs (9 atoms): 17 s (48 k-points, bands at 3 k-points) and 20 s (81 k-points, bands at 5 k-points) on 16 vCPUs (AMD EPYC).", "HSE06+SOC single point with band energies (9 atoms, 48 k-points, bands at 3 k-points): 1.7 min on 16 vCPUs (AMD EPYC).", "Together these used 37 vCPU-minutes."]}}